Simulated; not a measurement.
{"formula": "Ta5FeRu6", "space_group": "Immm", "property": "plasma frequency and Fermi velocity", "method": {"name": "r²SCAN", "program": "The DFT code and BoltzTraP2 26.3.1", "known_error": "In our tests on 28 metals, its plasma frequencies missed the measured ones by 13% in the median and were mostly too high, most of all in the magnets Fe and FeSn, at 1.7 and 2.6 times the measured."}, "notes": ["BoltzTraP2 interpolated the bands from 3596 irreducible k-points. The sums over the Fermi surface are at 300 K, without spin–orbit coupling. The plasma frequency is Drude's, unscreened. All electrons are taken to have one mean free path λ, which isn't calculated. Correlations that make electrons heavier are left out.", "These are the figures of the magnetic order that is given, and can change much with that order.", "The remaining notes are on the crystal's structure and ground state.", "r²SCAN puts the magnetic metals Cr, Fe and Co too low in energy beside many of their compounds, so one that has been made can seem unstable, most of all where that element is among its competing phases.", "r²SCAN can give a metal moments that are too large, or that the real one lacks, and can choose the wrong order."], "values": {"plasma_frequency_eV": 2.49, "rms_fermi_velocity_1e5_m_per_s": 2.88, "resistivity_times_mean_free_path_1e-16_ohm_m2": 26.4, "lowest_plasma_frequency_eV": 2.13, "highest_plasma_frequency_eV": 3.0, "resistivity_times_mean_free_path_along_best_axis_1e-16_ohm_m2": 20.0, "resistivity_times_mean_free_path_along_worst_axis_1e-16_ohm_m2": 41.4}, "structure": {"cell": {"a": 4.286, "b": 6.744, "c": 12.76}, "sites": [["Ta", "2a", 0, 0, 0], ["Ta", "4i", 0, 0, 0.3553], ["Ta", "4j", 0.5, 0, 0.1783], ["Fe", "2d", 0.5, 0, 0.5], ["Ru", "4h", 0, 0.2754, 0.5], ["Ru", "8l", 0, 0.2347, 0.1674]], "relaxed_in": "r²SCAN", "starting_structure": "a calculated one from the Alexandria database"}, "ground_state": {"method": "r²SCAN", "program": "dft", "energy_above_hull_meV_per_atom": 37, "magnetic_order": "antiferromagnetic"}, "notes_on_the_results": {"notes": ["The plasma frequency is 3.00 eV along a, 2.25 along b and 2.13 along c, with a root mean square of 2.49. On their own k-mesh, these sums have 0.44 states per eV and atom at the Fermi level.", "The resistivity times λ is 20.0 × 10⁻¹⁶ Ω m² along a, 25.2 along b and 41.4 along c, with a harmonic mean of 26.4."]}, "run_times": {"this_property": ["r²SCAN single point with band energies, 30 runs (24 atoms, 288 k-points, spin-polarised): from 71 s (bands at 69 k-points) to 3.5 min (bands at 276 k-points) on 16 vCPUs, summing to 81 min.", "BoltzTraP2, band interpolation and Boltzmann transport, 4 runs (24 atoms, 26 bands): from 5 s (69 irreducible k-points) to 13 s (1,256 irreducible k-points) on 4 vCPUs (AMD EPYC), summing to 29 s.", "BoltzTraP2, band interpolation and Boltzmann transport (24 atoms, 26 bands, 3,596 irreducible k-points): 34 s on 32 vCPUs (AMD EPYC).", "Together these used 22 vCPU-hours."]}}